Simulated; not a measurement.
{"material": "amorphous Hf₅₆La₄₄ oxide", "nominal_atomic_percent": {"Hf": 20.14, "La": 15.83, "O": 64.03}, "how_its_cells_were_made": "The learned potential PET-MAD-S 1.6 cooled 6 melts of about 101 atoms (starting temperature 4300 to 4500 K) at 95 to 98 K/ps, with its pressure corrected to DFT's, to 45% of their starting temperature, and then to 300 K in a few ps. VASP, in r²SCAN+rVV10 without spin, then relaxed each glass's atoms and volume at 0 K. Springs kept the hot anions from pairing. So fast a quench leaves more disorder than a real glass has, and the composition may really crystallise or unmix.", "cell": "Number 4 of 6. One cell's values scatter about the glass's.", "atoms_in_the_cell": {"Hf": 20, "La": 16, "O": 64}, "structure": {"method": "A learned potential's quench, last relaxed in r²SCAN+rVV10 by our DFT code.", "cubic_cell_side_angstrom": 11.254, "positions_angstrom": {"Hf": [[1.42, 5.01, 4.85], [1.88, 7.66, 6.2], [1.87, 10.56, 4.69], [7.63, 6.11, 4.81], [7.43, 4.39, 8.37], [1.81, 3.9, 8.52], [7.97, 6.1, 1.57], [4.49, 9.43, 7.11], [2.47, 0.64, 8.35], [8.04, 9.84, 9.39], [3.85, 2.1, 5.73], [9.81, 0.48, 3.24], [9.59, 3.75, 3.4], [1.87, 9.96, 1.27], [11.1, 10.05, 7.27], [7.07, 2.45, 5.3], [10.86, 8.24, 0.11], [5.66, 6.45, 10.62], [4.78, 10.19, 10.27], [2.46, 5.63, 1.24]], "La": [[4.74, 0.39, 2.56], [2.32, 7.59, 9.64], [1.53, 2.38, 2.81], [10.54, 4.61, 10.69], [6.31, 1.19, 8.17], [10.84, 0.55, 10.85], [5.1, 4.26, 2.9], [4.46, 5.47, 6.86], [7.75, 2.38, 0.43], [7.87, 9.77, 5.74], [4.64, 7.97, 3.8], [10.0, 6.63, 7.59], [10.4, 2.13, 6.88], [4.12, 3.04, 10.69], [7.76, 9.45, 1.6], [10.49, 7.85, 3.68]], "O": [[3.55, 7.61, 7.52], [0.42, 0.43, 3.87], [11.21, 9.49, 1.88], [7.91, 5.44, 6.68], [1.52, 0.63, 1.19], [3.83, 5.76, 10.94], [2.76, 9.66, 3.07], [6.02, 5.8, 8.79], [4.36, 0.87, 9.58], [6.15, 9.93, 8.37], [1.58, 11.04, 6.64], [3.8, 4.08, 8.62], [7.53, 4.07, 3.99], [9.03, 9.92, 3.65], [1.1, 9.54, 10.66], [8.12, 2.8, 7.11], [2.79, 6.56, 4.79], [9.65, 7.24, 1.37], [5.58, 2.13, 1.28], [3.24, 9.93, 8.8], [0.74, 8.21, 7.81], [0.27, 0.24, 8.62], [10.97, 6.93, 9.89], [4.18, 0.37, 6.9], [3.2, 9.19, 5.56], [8.87, 1.93, 4.31], [0.21, 6.5, 5.52], [3.04, 3.73, 4.76], [0.53, 9.1, 5.32], [2.0, 5.42, 7.04], [9.29, 5.76, 3.58], [7.09, 7.17, 3.01], [6.86, 0.6, 5.9], [6.67, 10.43, 10.94], [8.77, 5.3, 9.36], [1.53, 7.41, 0.82], [4.69, 8.17, 10.24], [8.84, 0.42, 1.47], [9.9, 11.17, 6.19], [9.23, 9.02, 7.9], [10.55, 2.34, 2.29], [5.61, 5.82, 4.79], [5.82, 8.56, 5.9], [6.35, 5.05, 0.83], [5.5, 3.08, 6.6], [3.96, 6.26, 2.32], [1.58, 4.78, 10.41], [6.6, 3.03, 9.68], [5.37, 2.19, 4.18], [1.95, 2.11, 9.66], [3.83, 10.34, 0.7], [8.44, 0.36, 8.99], [6.01, 9.91, 3.05], [2.24, 2.33, 7.06], [9.45, 9.58, 10.81], [11.04, 4.01, 8.16], [3.03, 0.96, 4.25], [9.78, 2.47, 10.51], [8.96, 4.28, 1.43], [7.27, 7.45, 0.17], [1.11, 5.05, 2.82], [3.13, 3.65, 1.56], [8.84, 7.63, 5.42], [11.11, 3.59, 4.84]]}}, "density": {"method": "The volume that VASP's r²SCAN+rVV10 gave after the learned potential's quench.", "known_error": "It was 4% from the measured density (root mean square) in 45 oxide glasses and dense films.", "g_per_cm3": 7.94}, "thermal_conductivity": {"method": "Calculated by the harmonic theory of Allen and Feldman, in r²SCAN+rVV10 without spin, by our plane-wave PAW DFT code. That relaxed the cell's atoms again at its volume, to 0.003 eV/Å, and found its force constants by perturbation theory, at 500 eV and Γ. They were interpolated to 4×4×4 wavevectors, with the long-ranged forces of the Born charges. A mode's diffusivity sums its couplings to the others by the heat flux, and we gave that sum's delta function a Gaussian's standard deviation of 0.96 meV, which is four spacings of the lower half of the modes. The modes have Bose–Einstein statistics, and the structure is frozen at every temperature. Anharmonicity, the long free paths of sound waves, any electrons' heat and a film's interfaces are left out.", "known_error": "It usually reads low, and it failed its check on films. For about 55 bulk oxide glasses at room temperature, it gave a median 0.8 of the measured value, and 0.65 to 1.1 for eight in ten. About a quarter of those were measured as diffusivities, which we multiplied by our own heat capacities. For 19 oxide and nitride films the median was 0.8 too, but that range was 0.5 to 1.6, and it predicted the changes between one laboratory's films no better than assuming none. In–Zn and In–Ga–Zn oxides read 0.45 to 0.75, and no oxide of Hf or Zr could be checked. Other temperatures are nearly unchecked, and the cold values can be much lower still, as Si₃N₄'s was at 100 K.", "cautions": ["Some of these results are doubtful; see the notes after them."], "at_300_k_w_per_m_k": 0.779, "along_x_y_and_z_at_300_k_w_per_m_k": [0.782, 0.8, 0.755], "by_temperature_w_per_m_k": {"100 K": 0.432, "150 K": 0.57, "200 K": 0.667, "250 K": 0.733, "300 K": 0.779, "400 K": 0.834, "500 K": 0.864, "600 K": 0.881}, "notes_on_the_results": {"cautions": ["In this cell, some interpolated modes away from Γ are imaginary, and are left out."]}}, "dielectric_response": {"method": "Perturbation theory in r²SCAN+rVV10 by our DFT code, on a shifted 2×2×2 mesh, with the ions' part from the harmonic modes at Γ. One soft mode can dominate that part in a cell.", "known_error": "These weren't themselves checked against measurements. In 356 oxide cells both constants were a median 2% above those of a method in VASP, whose static constant erred by about 25% against measured oxides. That one was 1.6 to 1.8 times too high for five of nine films with much La or Zr, and only 0.4 to 0.6 of the four highest measured constants, those of Nb₂O₅, SrTa₂O₆, LaLuO₃ and a bismuth borate.", "electronic_dielectric_constant": 4.28, "static_dielectric_constant": 23.3, "mean_born_charges_e": {"Hf": 4.83, "La": 4.22, "O": -2.57}}, "run_times": ["r²SCAN+rVV10 relaxation, perturbation theory with a field and Allen–Feldman sums in our DFT code (100 atoms): 1,009 s on 16 vCPUs (AMD EPYC)."]}